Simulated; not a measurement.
{"formula": "Y3MgIr2", "space_group": "P4/mmm", "property": "plasma frequency and Fermi velocity", "method": {"name": "r²SCAN", "program": "The DFT code and BoltzTraP2 26.3.1", "known_error": "In our tests on 28 metals, its plasma frequencies missed the measured ones by 13% in the median and were mostly too high, most of all in the magnets Fe and FeSn, at 1.7 and 2.6 times the measured."}, "notes": ["BoltzTraP2 interpolated the bands from 945 irreducible k-points. The sums over the Fermi surface are at 300 K, without spin–orbit coupling. The plasma frequency is Drude's, unscreened. All electrons are taken to have one mean free path λ, which isn't calculated. Correlations that make electrons heavier are left out."], "structure": {"cell": {"a": 3.478, "c": 11.177}, "sites": [["Y", "1a", 0, 0, 0], ["Y", "2g", 0, 0, 0.2962], ["Mg", "1d", 0.5, 0.5, 0.5], ["Ir", "2h", 0.5, 0.5, 0.1554]], "relaxed_in": "r²SCAN", "starting_structure": "a calculated one from the Open Quantum Materials Database"}, "values": {"plasma_frequency_eV": 4.47, "rms_fermi_velocity_1e5_m_per_s": 6.04, "resistivity_times_mean_free_path_1e-16_ohm_m2": 15.9, "lowest_plasma_frequency_eV": 3.23, "highest_plasma_frequency_eV": 4.97, "resistivity_times_mean_free_path_along_best_axis_1e-16_ohm_m2": 13.6, "resistivity_times_mean_free_path_along_worst_axis_1e-16_ohm_m2": 24.2}, "ground_state": {"method": "r²SCAN", "program": "dft", "energy_above_hull_meV_per_atom": 97, "magnetic_order": "none"}, "notes_on_the_results": {"notes": ["The plasma frequency is 4.97 eV in the ab plane and 3.23 along c, with a root mean square of 4.47. On their own k-mesh, these sums have 0.47 states per eV and atom at the Fermi level.", "The resistivity times λ is 13.6 × 10⁻¹⁶ Ω m² in the ab plane and 24.2 along c, with a harmonic mean of 15.9."]}, "run_times": {"this_property": ["r²SCAN single point with band energies, 2 runs (6 atoms, 324 k-points): 13 s (bands at 72 k-points) and 23 s (bands at 162 k-points) on 4 vCPUs (Intel Xeon).", "r²SCAN single point with band energies, 5 runs (6 atoms, 324 k-points): from 5 s (bands at 371 k-points) to 13 s (bands at 945 k-points) on 16 vCPUs, summing to 44 s.", "BoltzTraP2, band interpolation and Boltzmann transport, 4 runs (6 atoms): from 9 s (7 bands, 72 irreducible k-points) to 13 s (8 bands, 945 irreducible k-points) on 4 vCPUs (Intel Xeon), summing to 41 s.", "Together these used 17 vCPU-minutes."]}}